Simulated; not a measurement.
{"formula": "Se", "space_group": "P3_121", "property": "second-order optical susceptibility", "method": {"name": "r²SCAN perturbation theory to third order, for the electrons at low frequency with the ions held, on the structure from r²SCAN+rVV10", "program": "The DFT code, with our own scripts for the figures over directions", "known_error": "In our tests on CdTe, ZnGeP₂, GaAs and ZnO, whose gaps in r²SCAN are under 1.5 eV, the largest entries were 1.2, 1.2, 1.35 and 3.2 times those measured with infrared light (ZnO's by Zu et al., arXiv:2304.14532), and a smaller entry was far rougher."}, "notes": ["The response has local fields but no excitons, and keeps r²SCAN's own gap, which is about 1.5 eV on its k-mesh, though a mesh can miss the band edges.", "d is half of χ⁽²⁾, in Voigt's notation with x along a and z along c. Symmetry, and Kleinman's at low frequency, gives the entries that aren't listed, and all change sign in the inverted crystal.", "A powder's d is Kurtz and Perry's root mean square over orientations, which ignores phase matching. The largest d is a size, without its sign.", "Miller's ratio is the powder's d over the cube of the mean linear susceptibility."], "caution": "Some of these results are doubtful; see the notes after them.", "values": {"powder_d_pm_per_V": 129, "largest_d_with_pump_and_harmonic_polarised_alike_pm_per_V": 187, "light_polarised_for_that_d": "along a", "d_pm_per_V": {"d11": 187}, "refractive_indices_for_light_polarised": {"across c": 2.99, "along c": 3.765}, "miller_ratio_pm_per_V": 0.142}, "measured": ["Measured: refractive index 2.9 (hexagonal, at 4000 nm, in the basal plane).", "Measured: refractive index 3.608 (single crystal, at 1060 nm, along c, 298 K).", "Measured: refractive index 2.737 (trigonal, class 32, single crystal, at 1150 nm, in the basal plane).", "Measured: refractive index 3.48 (single crystal, at 10600 nm, along c, 293 K).", "Measured: refractive index 3 (trigonal, single crystal, at 589 nm, in the basal plane).", "Measured: refractive index 3.61 (single crystal, at 1060 nm, along c, 293 K)."], "structure": {"cell": {"a": 4.299, "c": 5.036}, "sites": [["Se", "3a", 0.2282, 0, "1/3"]], "relaxed_in": "r²SCAN+rVV10", "starting_structure": "a measured one from the Crystallography Open Database"}, "ground_state": {"method": "r²SCAN+rVV10", "program": "dft", "energy_above_hull_meV_per_atom": 0, "magnetic_order": "none"}, "notes_on_the_results": {"notes": ["The k-points, the basis and the real-space grids leave an error of up to about 8% of the largest entry of χ⁽²⁾. That is the program's own bound, whose part from the k-points was 2 to 25 times the true error in our tests.", "The remaining notes are on the crystal's structure and ground state.", "At its size, the gap in r²SCAN+rVV10 is typically 20 to 40% too narrow, by our tests, and can be under half the real one."]}, "run_times": {"this_property": ["r²SCAN DFPT Raman tensors and χ⁽²⁾ with their ground state (3 atoms, 180 k-points, 800-point k-mesh for the field's response in a reduced basis): 6.2 min on 16 vCPUs (Intel Xeon)."]}}